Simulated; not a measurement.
{"formula": "YB", "space_group": "P4/mmm", "property": "Bader charges", "method": {"name": "r²SCAN, with Bader's analysis of the density", "program": "our DFT code", "known_error": "In our tests on over 100 crystals, our DFT code's and VASP's mean charges of an element differed by 0.01 e in the median, and by about 0.3 e at most, in perchlorates, where our DFT code's match a calculation with all the electrons."}, "notes": ["Sites are numbered by element in the order of the structure's list, and are given only where an element's atoms differ by 0.05 e or more.", "A Bader charge is not an oxidation state: in a salt it's usually smaller, and in an alloy it also counts how the atoms share the space.", "Our own script averages the atoms' charges, and gives any maximum of the density on a bond between two like atoms of a non-metal or metalloid to those atoms.", "Electrons between the atoms, as in an electride, count as an atom's unless the density has a maximum there.", "The remaining notes are on the crystal's structure and ground state.", "r²SCAN can give a metal moments that are too large, or that the real one lacks, and can choose the wrong order."], "values": {"mean_charges_e": {"Y": 1.11, "B": -1.1}, "charges_of_unlike_sites_e": {"Y1": 1.07, "Y2": 1.14, "B1": -0.78, "B2": -1.43}, "mean_basin_volumes_Å3": {"Y": 23.1, "B": 13.9}}, "structure": {"cell": {"a": 9.51, "c": 3.273}, "sites": [["Y", "4j", 0.332, 0.332, 0], ["Y", "4m", 0.2932, 0, 0.5], ["B", "4n", 0.0952, 0.5, 0], ["B", "4o", 0.1792, 0.5, 0.5]], "relaxed_in": "r²SCAN", "starting_structure": "a calculated one from the Alexandria database"}, "ground_state": {"method": "r²SCAN", "program": "our DFT code", "energy_above_hull_meV_per_atom": 97, "magnetic_order": "ferromagnetic"}, "notes_on_the_results": {"notes": ["The remaining notes are on the crystal's structure and ground state.", "Another structure of this formula, one from Alexandria in space group Cmcm, lies 79 meV per atom below the crystal."]}, "run_times": {"this_property": ["Our DFT code, r²SCAN single point with Bader charges (16 atoms, 288 k-points, spin-polarised): 35 s on 16 vCPUs (Intel Xeon)."]}}